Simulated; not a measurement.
{"formula": "C17H12N2", "space_group": "P-1", "property": "spin–orbit splittings at the band edges", "method": {"name": "r²SCAN with spin–orbit coupling", "program": "dft", "known_error": "In our tests on 11 semiconductors with no atom heavier than tellurium, r²SCAN's split-off energies were typically 5% under the measured ones (in Carrier and Wei, arXiv:cond-mat/0403409), while its gaps are usually too narrow, and its spin splittings have had only one test against measurement (Sakano et al., arXiv:1205.3005)."}, "notes": ["The bands, and so the gap, were made self-consistent with spin–orbit coupling, with no atom moved.", "The crystal has an inversion, which with time reversal keeps every level twofold, so no band's spins are split.", "Coordinates of k are in the reciprocal axes of the conventional cell.", "The remaining notes are on the crystal's structure and ground state.", "In a crystal of molecules, the gap in r²SCAN+rVV10 was typically 35 to 45% narrower than by G₀W₀ in our tests."], "values": {"r²SCAN_gap_without_the_coupling_eV": 2.91, "r²SCAN_gap_with_the_coupling_eV": 2.91, "valence_top_at": "zone-boundary point k = (0, 0.5, 0)", "conduction_bottom_at": "zone-boundary point k = (0.5, 0.5, 0)", "valence_spin_splitting_meV": 0, "valence_spin_splitting_coefficient_α_eV_Å": 0, "conduction_spin_splitting_meV": 0, "conduction_spin_splitting_coefficient_α_eV_Å": 0}, "structure": {"cell": {"a": 6.454, "b": 10.156, "c": 10.58, "alpha": 64.49, "beta": 83.04, "gamma": 75.68}, "sites": [["C", "2i", 0.0401, 0.3269, 0.0132], ["C", "2i", -0.0007, 0.2549, 0.4135], ["C", "2i", 0.0793, 0.1637, 0.0313], ["C", "2i", 0.1828, 0.2015, 0.4974], ["C", "2i", 0.2237, 0.1703, 0.9004], ["C", "2i", 0.2314, 0.0859, 0.1513], ["C", "2i", 0.28, 0.3279, 0.0081], ["C", "2i", 0.2739, 0.9422, 0.2513], ["C", "2i", 0.2428, 0.053, 0.5885], ["C", "2i", 0.2383, 0.4591, 0.3994], ["C", "2i", 0.3056, 0.3051, 0.4873], ["C", "2i", 0.3582, 0.1887, 0.1366], ["C", "2i", 0.3568, 0.2857, 0.8825], ["C", "2i", 0.4511, 0.8951, 0.3393], ["C", "2i", 0.4229, 0.0014, 0.6739], ["C", "2i", 0.4741, 0.852, 0.7768], ["C", "2i", 0.5138, 0.7444, 0.4336], ["H", "2i", 0.0397, 0.5939, 0.0848], ["H", "2i", 0.0459, 0.6554, 0.8983], ["H", "2i", 0.0602, 0.8833, 0.9572], ["H", "2i", 0.1241, 0.2093, 0.8095], ["H", "2i", 0.1831, 0.8613, 0.2611], ["H", "2i", 0.1485, 0.9746, 0.5975], ["H", "2i", 0.322, 0.4292, -0.0013], ["H", "2i", 0.3234, 0.0605, 0.9168], ["H", "2i", 0.3187, 0.3859, 0.785], ["H", "2i", 0.3768, 0.775, 0.7862], ["H", "2i", 0.4207, 0.6662, 0.4408], ["H", "2i", 0.4709, 0.7584, 0.1169], ["N", "2i", 0.1496, 0.6977, 0.6566], ["N", "2i", 0.1822, 0.5855, 0.3298]], "relaxed_in": "r²SCAN+rVV10", "starting_structure": "a measured one from the Crystallography Open Database"}, "ground_state": {"method": "r²SCAN+rVV10", "program": "dft", "energy_above_hull_meV_per_atom": 217, "magnetic_order": "none"}, "notes_on_the_results": {"notes": ["Without the coupling, neither edge is a threefold level that lies clear of the other bands, so no split-off energy is given.", "The remaining notes are on the crystal's structure and ground state.", "Its volume ends 7% smaller and its cell's c ends 7% shorter than in the measured structure from which it began. The calculation leaves out thermal and zero-point expansion."]}, "run_times": {"this_property": ["r²SCAN single point, 2 runs (62 atoms): 9 s (24 k-points) and 19 s (72 k-points) on 16 vCPUs (AMD EPYC).", "r²SCAN single point with band energies, 2 runs (62 atoms, 24 k-points): 16 s (bands at 30 k-points) and 21 s (bands at 54 k-points) on 16 vCPUs (AMD EPYC).", "r²SCAN+SOC single point with band energies (62 atoms, 24 k-points, with a search for the band edges over many further k-points): 40 s on 16 vCPUs (AMD EPYC).", "Together these used 28 vCPU-minutes."]}}